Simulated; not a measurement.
{"formula": "Mg2CdTe3", "space_group": "Cc", "property": "point defect", "of": {"defect": "interstitial H"}, "method": {"name": "HSE06 supercell at one k-point, with the atoms held where r²SCAN+rVV10 left them after a search in PBEsol, and corrected for its size", "program": "VASP 6.6.1, with our DFT code for the band gap and the permittivities, and pydefect 0.10.1 for the correction", "known_error": "Hydrogen's levels were 0.09 eV from measured ones on average in eight semiconductors."}, "notes": ["Charges from +1 to −1 were calculated, in a supercell of 48 atoms whose images lie 12.1 Å apart. There, at one mean-value k-point, away from Γ, VASP relaxed eleven defect structures with PBEsol, and then, with r²SCAN+rVV10, the best at each charge that the defect held. A relaxation stops, often at its first step in the second functional, once it is predicted to gain under 4 meV more in the first or 8 meV in the second, and that gain is counted. One that runs out of steps may have up to 50 meV left. The size correction (after Kumagai and Oba) uses a static permittivity of 8.1 to 8.2 by axis.", "Only its likeliest places were calculated, so a lower one may have been missed. Only the nearest neighbours are listed, so longer bonds may be left out.", "The remaining notes are on the crystal's structure and ground state.", "The gap in r²SCAN+rVV10 is typically 20 to 30% too narrow, by our tests.", "With spin–orbit coupling a gap in r²SCAN+rVV10 is usually too narrow, so it needn't be nearer the real one than the gap without."], "caution": "Some of these results are doubtful; see the notes after them.", "structure": {"cell": {"a": 7.914, "b": 13.713, "c": 7.921, "beta": 109.45}, "sites": [["Mg", "4a", 0, 0.0831, 0], ["Mg", "4a", 0.0017, 0.2495, 0.5001], ["Cd", "4a", 0.0016, 0.4161, 1.0007], ["Te", "4a", 0.3733, 0.0853, 0.122], ["Te", "4a", 0.3748, 0.2524, 0.6272], ["Te", "4a", 0.3806, 0.4166, 0.1272]], "relaxed_in": "r²SCAN+rVV10", "starting_structure": "a calculated one from the Alexandria database"}, "values": {"host_band_gap_eV": 2.71, "stable_charges": [1, -1], "transition_levels": [{"charges": "+1/-1", "above_valence_band_eV": 1.36, "below_conduction_band_eV": 1.35}]}, "ground_state": {"method": "r²SCAN+rVV10", "program": "our DFT code", "energy_above_hull_meV_per_atom": 2, "magnetic_order": "none"}, "notes_on_the_results": {"notes": ["VASP then ran HSE06 on four of the defect's structures and on the perfect cell, with the atoms held. Those are the states that were stable in r²SCAN or might become so, and the hybrid hasn't tested any other charge. The valence-band top is the perfect cell's highest level, moved by r²SCAN's step from its k-point to the true top, and the gap of 2.7 eV is HSE06's by our DFT code. These values leave out spin–orbit coupling, which narrows the ground state's gap by 0.26 eV.", "As the Fermi level rises through the gap, the defect's charge goes from +1 to −1. (+1/−1) lies 1.36 eV above the valence-band top and 1.35 eV below the conduction-band bottom. It takes more than one electron at once (negative U), and there the charge 0 lies 0.69 eV higher.", "Counting from the valence-band top, the study from r²SCAN+rVV10's energies, in the same gap, has (+1/−1) at 1.25 eV.", "At a charge of +1, it has 1 Te at 1.68 Å. At a charge of −1, it has 3 Mg at 2.01 to 2.08 Å, and 3 Mg atoms have moved 0.6 to 0.7 Å towards it.", "HSE06 often makes so wide a gap too narrow, by a few tenths of an eV or, in the widest, by over 2 eV, so levels may lie further from one edge or both than is given, and one just inside the true gap may be missed."]}, "run_times": {"this_property": ["Our DFT code, r²SCAN single point, 2 runs (12 atoms): 36 s (3×3×3 k-mesh) and 56 s (96 k-points) on 4 vCPUs (Intel Xeon Platinum 8488C).", "Our DFT code, r²SCAN single point with band energies, 3 runs (12 atoms): from 12 s (3×3×3 k-mesh, bands at 5 k-points) to 37 s (3×3×3 k-mesh, bands at 80 k-points) on 4 vCPUs (AMD EPYC), summing to 81 s.", "Our DFT code, HSE06 single point with band energies (12 atoms, 3×3×3 k-mesh, bands at 1 k-point): 86 s on 16 vCPUs (AMD EPYC).", "Our DFT code, r²SCAN DFPT Γ-point phonons, permittivity and Born charges with their ground state (12 atoms, 36 k-points, further k-points of its own for the field's response): 77 s on 16 vCPUs (AMD EPYC).", "pydefect, finite-size charge corrections, 17 runs: 2 to 3 s each on 4 vCPUs, summing to 40 s.", "Its runs, timed or not, include those on the perfect crystal, and the semilocal search for the defect's structures."]}}